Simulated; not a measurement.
{"material": "amorphous Al₅₇B₂₉Si₁₄ oxynitride with 36% N", "family": "silicate glasses and oxynitrides", "design": {"base": "Al", "second": "B", "second_percent": 29, "third": "Si", "third_percent": 14, "fourth": null, "fourth_percent": 0, "nitrogen": 36}, "nominal_atomic_percent": {"Al": 24.46, "B": 12.44, "N": 20.55, "O": 36.54, "Si": 6.01}, "method": "One cell of this glass, which learned potentials quenched from the melt and DFT then relaxed. One cell's values scatter about the glass's. Springs kept the hot anions from pairing. So fast a quench leaves more disorder than a real glass has, and the composition may really crystallise or unmix. VASP then calculated the cells in r²SCAN+rVV10 at one k-point, without spin. A cell counts as relaxed if no force is over 0.15 eV/Å. A learned potential proposes how the ions follow a strain or a field, and directions in which it slides are pinned. That can leave one cell's modulus a fifth too high. The moduli are Voigt's averages, an upper bound. Neighbours are counted within 1.32 times the cation's usual distance to its three nearest anions, and their means are over the cations. The mean bond length averages each kind of bond's median. The formation energy is from the elements' crystals and molecules, whose runs had their own cutoff and k-meshes, with no correction. The electrons' responses are plain r²SCAN's. The spectrum is of independent electrons on a finer mesh, with the empty bands raised by HSE06's shift. Tauc's line is fitted where α is 30,000 to 200,000 per cm, and no gap is given where it ends well below the cells' lowest transitions. The index is at 633 nm, from ε∞ in a finite field, with that spectrum's dispersion.", "check_against_measurements": {"summary": "Against measurements on dense films and bulk glasses of oxides and oxynitrides, this method's mean error, and its root-mean-square error in a change, were: density 1% low and 5% (45 cases); Young's modulus 18% low and 21% (29 cases); index 1% high and 3% (34 cases); dielectric constant κ 3% low and 37% (76 cases); Tauc gap 13% low and 23% (31 cases, and 1 with no value). Over amorphous materials of all sorts, they were 1% high and 2% for 50 bond lengths, and 1% high and 13% for 53 coordination numbers. No formation energy or thermal conductivity was compared.", "properties": {"density": {"bar": "met", "least_change_taken_as_resolved": "12%"}, "Young's modulus": {"bar": "missed, with an error in a change of 21% (23% among films), against a bar of 11% and 64% for predicting no change", "least_change_taken_as_resolved": "26%"}, "refractive index": {"bar": "missed, with an error in a change of 4.1% among films, against a bar of 3.5% and 19% for predicting no change", "least_change_taken_as_resolved": "7%"}, "dielectric constant κ": {"bar": "missed, with an error in a change of 37% (45% among films), against a bar of 15% and 90% for predicting no change", "least_change_taken_as_resolved": "45%"}, "Tauc gap": {"bar": "missed, with an error in a change of 23%, against a bar of 9% and 39% for predicting no change", "least_change_taken_as_resolved": "26%"}, "mean bond length": {"bar": "missed, with an error in a change of 2.7% among films, against a bar of 2% and 22% for predicting no change", "least_change_taken_as_resolved": "4%"}, "mean coordination number": {"bar": "missed, with an error in a change of 13% (15% among films), against a bar of 10% and 69% for predicting no change", "least_change_taken_as_resolved": "17%"}}}, "caution": "Some of these results are doubtful; see the notes after them.", "atoms_in_the_cell": {"Al": 24, "B": 12, "N": 20, "O": 36, "Si": 6}, "density_g_per_cm3": 2.767, "youngs_modulus_gpa": 143.526, "mean_coordination": 3.929, "mean_bond_length_angstrom": 1.728, "formation_energy_ev_per_atom": -2.259, "static_dielectric_constant": 7.245, "refractive_index": 1.755, "tauc_gap_ev": 5.592, "bulk_modulus_gpa": 109.294, "shear_modulus_gpa": 56.015, "electronic_dielectric_constant": 3.019, "hse06_gap_between_levels_at_gamma_ev": 4.857, "failures": [], "structure_from_the_learned_potential": {"cubic_cell_side_angstrom": 10.273, "positions_angstrom": {"Al": [[3.546, 6.936, 2.579], [7.776, 2.113, 5.493], [6.939, 6.459, 3.934], [7.135, 1.937, 9.391], [8.845, 4.066, 3.068], [5.952, 3.678, 4.502], [2.733, 4.961, 8.316], [9.61, 1.398, 8.015], [2.702, 10.152, 5.576], [8.094, 9.487, 4.822], [4.009, 3.666, 2.658], [9.509, 7.007, 3.837], [8.16, 5.949, 1.112], [10.252, 8.9, 7.443], [9.91, 4.024, 9.557], [0.546, 10.036, 2.666], [8.227, 6.529, 8.446], [3.987, 2.159, 9.682], [6.816, 4.718, 6.819], [5.277, 1.482, 7.048], [3.732, 7.128, 5.862], [5.576, 7.358, 8.421], [0.138, 0.468, 5.309], [10.249, 5.808, 6.905]], "B": [[0.52, 6.447, 9.111], [6.033, 0.855, 3.71], [0.591, 2.862, 1.806], [6.355, 0.276, 1.412], [0.856, 9.719, 9.828], [5.107, 8.933, 6.323], [3.009, 3.407, 4.724], [3.431, 4.744, 0.649], [1.6, 6.45, 4.688], [5.832, 5.728, 1.862], [6.307, 5.087, 9.706], [1.905, 1.639, 3.32]], "N": [[3.25, 3.201, 8.356], [0.351, 6.313, 5.166], [6.746, 1.582, 0.969], [5.554, 6.962, 2.737], [1.668, 0.491, 4.141], [10.045, 7.25, 8.137], [3.948, 8.933, 5.527], [5.877, 10.097, 2.737], [0.828, 5.103, 8.497], [2.728, 2.725, 3.52], [2.811, 6.706, 4.247], [6.316, 5.625, 8.386], [5.927, 9.968, 6.86], [8.724, 9.327, 6.517], [3.751, 8.413, 1.465], [5.799, 4.316, 2.417], [6.317, 5.996, 0.562], [0.407, 9.561, 0.901], [6.357, 2.912, 6.348], [8.44, 5.814, 2.989]], "O": [[5.477, 1.716, 8.771], [9.469, 10.131, 3.896], [1.118, 1.555, 2.13], [10.265, 10.106, 8.793], [3.283, 5.273, 1.941], [7.268, 8.108, 8.442], [3.778, 3.367, 0.8], [8.839, 2.73, 8.941], [1.134, 9.615, 6.316], [7.876, 0.605, 8.436], [5.409, 7.541, 6.622], [8.688, 7.614, 0.911], [6.4, 3.715, 9.991], [7.067, 0.659, 4.653], [4.426, 8.398, 9.125], [5.448, 2.063, 3.692], [3.465, 1.242, 6.547], [6.411, 5.354, 5.183], [0.581, 3.277, 0.542], [1.004, 1.866, 7.614], [2.032, 9.181, 9.407], [3.388, 5.498, 9.856], [6.285, 9.359, 0.663], [4.172, 4.155, 4.564], [0.312, 7.906, 2.738], [0.177, 3.531, 2.904], [8.516, 5.358, 7.011], [9.319, 1.637, 6.143], [2.208, 3.405, 5.838], [7.949, 7.845, 4.347], [3.678, 0.562, 0.067], [8.222, 3.807, 1.427], [0.793, 6.836, 0.144], [7.829, 3.251, 4.192], [8.781, 5.417, 9.784], [3.062, 6.134, 7.081]], "Si": [[6.706, 3.244, 1.334], [2.413, 2.443, 7.165], [7.418, 9.547, 7.588], [10.235, 7.939, 1.086], [5.4, 8.63, 1.91], [3.512, 9.221, 10.17]]}}, "structure_relaxed_by_dft": {"cubic_cell_side_angstrom": 10.264, "positions_angstrom": {"Al": [[3.52, 6.909, 2.571], [7.786, 2.132, 5.476], [6.904, 6.474, 3.943], [7.123, 1.942, 9.378], [8.856, 4.108, 3.059], [5.953, 3.687, 4.473], [2.727, 4.952, 8.314], [9.605, 1.409, 8.005], [2.704, 10.131, 5.571], [8.056, 9.493, 4.818], [4.022, 3.608, 2.664], [9.475, 7.023, 3.846], [8.137, 6.023, 1.104], [0.008, 8.884, 7.468], [9.895, 4.026, 9.567], [0.518, 10.045, 2.682], [8.222, 6.512, 8.43], [3.983, 2.136, 9.672], [6.818, 4.705, 6.809], [5.281, 1.477, 7.028], [3.728, 7.114, 5.845], [5.579, 7.343, 8.392], [0.1, 0.395, 5.346], [10.253, 5.783, 6.902]], "B": [[0.516, 6.436, 9.118], [6.012, 0.864, 3.687], [0.6, 2.927, 1.809], [6.346, 0.257, 1.401], [0.864, 9.733, 9.833], [5.114, 8.92, 6.287], [3.002, 3.407, 4.728], [3.427, 4.706, 0.655], [1.583, 6.43, 4.679], [5.812, 5.706, 1.86], [6.311, 5.071, 9.703], [1.856, 1.646, 3.361]], "N": [[3.261, 3.193, 8.348], [0.328, 6.302, 5.157], [6.741, 1.561, 0.968], [5.533, 6.95, 2.733], [1.64, 0.484, 4.164], [10.034, 7.234, 8.139], [3.964, 8.92, 5.484], [5.845, 10.081, 2.733], [0.826, 5.09, 8.507], [2.71, 2.713, 3.537], [2.798, 6.688, 4.241], [6.324, 5.612, 8.382], [5.947, 9.952, 6.822], [8.766, 9.366, 6.502], [3.736, 8.384, 1.453], [5.803, 4.301, 2.419], [6.309, 5.988, 0.567], [0.442, 9.571, 0.92], [6.352, 2.911, 6.325], [8.396, 5.849, 2.967]], "O": [[5.471, 1.699, 8.753], [9.436, 10.111, 3.892], [1.018, 1.594, 2.2], [10.246, 10.114, 8.806], [3.294, 5.235, 1.95], [7.278, 8.096, 8.399], [3.781, 3.327, 0.805], [8.829, 2.738, 8.934], [1.163, 9.558, 6.325], [7.868, 0.616, 8.422], [5.4, 7.518, 6.604], [8.694, 7.665, 0.895], [6.408, 3.696, 9.995], [7.062, 0.689, 4.626], [4.42, 8.373, 9.098], [5.443, 2.085, 3.636], [3.476, 1.241, 6.522], [6.415, 5.342, 5.173], [0.615, 3.279, 0.524], [1.017, 1.845, 7.612], [2.022, 9.159, 9.388], [3.395, 5.469, 9.853], [6.277, 9.316, 0.661], [4.177, 4.141, 4.564], [0.306, 7.908, 2.754], [0.231, 3.691, 2.867], [8.515, 5.344, 7.002], [9.324, 1.659, 6.133], [2.199, 3.42, 5.848], [7.909, 7.848, 4.379], [3.675, 0.539, 0.069], [8.245, 3.761, 1.44], [0.798, 6.837, 0.163], [7.847, 3.264, 4.172], [8.775, 5.428, 9.8], [3.04, 6.132, 7.073]], "Si": [[6.724, 3.222, 1.35], [2.421, 2.438, 7.156], [7.434, 9.545, 7.568], [10.248, 7.956, 1.098], [5.379, 8.607, 1.912], [3.504, 9.188, 10.154]]}}, "notes_on_the_results": {"known_limit": "Over the 6 cells of amorphous Al₅₇B₂₉Si₁₄ oxynitride with 36% N, 7 of the 73 B atoms have only two neighbours. The learned potential's fast quench often leaves such atoms, so boron's coordination here, and the properties that depend on it, needn't be a real glass's."}, "run_times": ["melt and quench on the learned potential PET-MAD-S 1.6 (with VASP's single points, to correct its pressure), 6 runs (98 to 100 atoms): 6,647 to 7,516 s each on 4 vCPUs (AMD EPYC).", "r²SCAN+rVV10 relaxation in VASP, 6 runs (98 to 100 atoms): 219 to 442 s each on 16 vCPUs (AMD EPYC, Intel Xeon).", "r²SCAN response to a field in VASP, 4 runs (98 to 100 atoms): 471 to 742 s each on 16 vCPUs (AMD EPYC, Intel Xeon).", "r²SCAN+rVV10 force constants in VASP, 4 runs (98 to 100 atoms): 489 to 690 s each on 16 vCPUs (AMD EPYC, Intel Xeon).", "r²SCAN+rVV10 elastic constants in VASP, 6 runs (98 to 100 atoms): 529 to 982 s each on 16 vCPUs (AMD EPYC, Intel Xeon).", "HSE06 levels in VASP, 4 runs (98 to 100 atoms): 57 to 116 s each on 16 vCPUs (AMD EPYC, Intel Xeon).", "r²SCAN optical spectrum in VASP, 4 runs (98 to 100 atoms): 391 to 574 s each on 16 vCPUs (AMD EPYC, Intel Xeon)."]}